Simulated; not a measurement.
{"material": "amorphous Hf₅₅Y₃₆Al₉ oxide", "nominal_atomic_percent": {"Al": 3.24, "Hf": 19.82, "O": 63.96, "Y": 12.97}, "how_its_cells_were_made": "The learned potential PET-MAD-S 1.6 cooled 6 melts of about 99 atoms (starting temperature 4300 to 4500 K) at 95 to 99 K/ps, with its pressure corrected to DFT's, to 45% of their starting temperature, and then to 300 K in a few ps. VASP, in r²SCAN+rVV10 without spin, then relaxed each glass's atoms and volume at 0 K. Springs kept the hot anions from pairing. So fast a quench leaves more disorder than a real glass has, and the composition may really crystallise or unmix.", "cell": "Number 2 of 6. One cell's values scatter about the glass's.", "atoms_in_the_cell": {"Al": 3, "Hf": 20, "O": 64, "Y": 13}, "structure": {"method": "A learned potential's quench, last relaxed in r²SCAN+rVV10 by our DFT code.", "cubic_cell_side_angstrom": 10.875, "positions_angstrom": {"Al": [[6.41, 2.23, 1.97], [2.83, 7.25, 2.73], [7.69, 9.39, 9.2]], "Hf": [[8.72, 5.47, 5.88], [0.14, 0.53, 4.34], [0.49, 4.94, 7.98], [6.19, 1.75, 9.69], [5.05, 4.26, 3.9], [8.19, 2.27, 4.76], [9.42, 1.57, 7.71], [8.34, 7.86, 0.76], [3.13, 1.59, 2.32], [10.81, 9.55, 8.94], [5.98, 6.98, 8.38], [1.06, 4.27, 4.09], [6.16, 7.25, 3.75], [1.63, 1.94, 7.0], [2.95, 7.88, 9.87], [7.98, 10.16, 3.3], [3.17, 9.92, 3.87], [3.06, 9.41, 6.94], [0.86, 3.27, 0.82], [3.41, 4.69, 9.28]], "O": [[3.23, 0.73, 7.46], [4.0, 10.64, 2.2], [9.71, 2.96, 0.83], [2.7, 7.08, 1.0], [9.32, 1.17, 3.26], [6.9, 5.3, 9.24], [4.48, 6.35, 10.02], [7.33, 3.2, 3.1], [3.51, 1.13, 4.27], [4.72, 0.94, 10.66], [6.9, 8.5, 2.11], [1.63, 2.9, 2.68], [0.94, 2.27, 5.18], [0.03, 4.65, 10.08], [3.6, 9.48, 10.73], [6.63, 8.14, 10.24], [1.71, 8.59, 3.12], [5.93, 3.13, 5.31], [6.01, 1.69, 7.74], [1.97, 6.11, 3.78], [0.22, 4.83, 2.17], [9.48, 7.17, 5.51], [8.9, 10.48, 8.24], [10.81, 0.0, 10.64], [8.28, 3.17, 6.61], [2.02, 9.47, 8.68], [4.42, 9.84, 5.53], [1.37, 0.23, 2.78], [9.46, 0.9, 5.83], [2.41, 3.63, 7.84], [4.57, 5.43, 7.63], [4.99, 3.49, 9.53], [2.08, 1.71, 0.48], [7.67, 5.85, 4.01], [0.88, 8.27, 10.43], [3.21, 4.02, 4.62], [0.9, 5.26, 6.02], [5.01, 6.02, 4.91], [5.49, 5.66, 2.4], [6.89, 0.56, 1.94], [10.7, 8.75, 7.13], [7.02, 5.98, 6.76], [2.4, 4.43, 0.13], [7.12, 10.78, 10.18], [8.34, 2.21, 9.31], [10.83, 3.01, 7.76], [8.05, 5.78, 0.71], [0.47, 0.64, 8.04], [4.77, 2.83, 2.29], [7.04, 0.62, 4.71], [9.48, 5.41, 7.87], [2.49, 7.83, 5.96], [9.88, 9.64, 4.22], [7.1, 8.59, 7.74], [10.09, 7.4, 1.62], [1.97, 6.2, 8.79], [9.02, 9.81, 1.54], [1.59, 10.25, 5.39], [9.15, 8.56, 9.91], [4.27, 8.13, 3.3], [7.21, 8.78, 4.61], [9.73, 4.06, 4.47], [4.25, 8.22, 8.15], [6.89, 2.96, 0.43]], "Y": [[8.93, 0.93, 0.5], [5.85, 5.07, 0.36], [6.21, 3.96, 7.4], [5.52, 9.87, 0.76], [8.77, 4.32, 9.89], [3.15, 5.81, 6.02], [8.89, 4.72, 2.51], [0.75, 6.28, 0.51], [8.68, 9.13, 6.3], [2.79, 0.4, 9.8], [0.35, 9.43, 1.47], [5.11, 1.02, 5.81], [0.54, 7.98, 5.03]]}}, "density": {"method": "The volume that VASP's r²SCAN+rVV10 gave after the learned potential's quench.", "known_error": "It was 4% from the measured density (root mean square) in 45 oxide glasses and dense films.", "g_per_cm3": 7.53}, "thermal_conductivity": {"method": "Calculated by the harmonic theory of Allen and Feldman, in r²SCAN+rVV10 without spin, by our plane-wave PAW DFT code. That relaxed the cell's atoms again at its volume, to 0.003 eV/Å, and found its force constants by perturbation theory, at 500 eV and Γ. They were interpolated to 4×4×4 wavevectors, with the long-ranged forces of the Born charges. A mode's diffusivity sums its couplings to the others by the heat flux, and we gave that sum's delta function a Gaussian's standard deviation of 1.1 meV, which is four spacings of the lower half of the modes. The modes have Bose–Einstein statistics, and the structure is frozen at every temperature. Anharmonicity, the long free paths of sound waves, any electrons' heat and a film's interfaces are left out.", "known_error": "It usually reads low, and it failed its check on films. For about 55 bulk oxide glasses at room temperature, it gave a median 0.8 of the measured value, and 0.65 to 1.1 for eight in ten. About a quarter of those were measured as diffusivities, which we multiplied by our own heat capacities. For 19 oxide and nitride films the median was 0.8 too, but that range was 0.5 to 1.6, and it predicted the changes between one laboratory's films no better than assuming none. In–Zn and In–Ga–Zn oxides read 0.45 to 0.75, and no oxide of Hf or Zr could be checked. Other temperatures are nearly unchecked, and the cold values can be much lower still, as Si₃N₄'s was at 100 K.", "at_300_k_w_per_m_k": 0.887, "along_x_y_and_z_at_300_k_w_per_m_k": [0.913, 0.88, 0.869], "by_temperature_w_per_m_k": {"100 K": 0.437, "150 K": 0.609, "200 K": 0.735, "250 K": 0.824, "300 K": 0.887, "400 K": 0.965, "500 K": 1.01, "600 K": 1.03}}, "dielectric_response": {"method": "Perturbation theory in r²SCAN+rVV10 by our DFT code, on a shifted 2×2×2 mesh, with the ions' part from the harmonic modes at Γ. One soft mode can dominate that part in a cell.", "known_error": "These weren't themselves checked against measurements. In 356 oxide cells both constants were a median 2% above those of a method in VASP, whose static constant erred by about 25% against measured oxides. That one was 1.6 to 1.8 times too high for five of nine films with much La or Zr, and only 0.4 to 0.6 of the four highest measured constants, those of Nb₂O₅, SrTa₂O₆, LaLuO₃ and a bismuth borate.", "electronic_dielectric_constant": 4.1, "static_dielectric_constant": 18.8, "mean_born_charges_e": {"Al": 2.84, "Hf": 4.87, "O": -2.44, "Y": 3.86}}, "run_times": ["r²SCAN+rVV10 relaxation, perturbation theory with a field and Allen–Feldman sums in our DFT code (100 atoms): 706 s on 16 vCPUs (AMD EPYC)."]}